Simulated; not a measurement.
{"fragment": "CH3", "formula": "CH3", "covered_by": "CO*, 8 in the cell, or 8.5 a nm²", "face": "NiAl(110)", "about": "Part of a network of reactions for the thermal atomic layer deposition of NiAl on itself. The slab was cut from the crystal at rev-vdW-DF2's lattice (a = 2.881 Å), and is 6.2 Å thick, with its lowest 50% of atoms held and Al and Ni outermost. In rev-vdW-DF2 it had the lowest surface energy of 8 endings of 5 low-index faces that aren't polar, each in its smallest cell, at chemical potentials midway between those of the film's equilibria with its two neighbouring solids. In rev-vdW-DF2's tests of this slab with Cl, CO and an adatom, a finer k-mesh than the energies' moved an energy of adsorption by up to 0.02 eV (1.2%), a wider cell (where the site was the same) by 0.01 eV (1.1%), and more held layers by 0.04 eV (2.9%), where the percentages are of those energies' mean size.", "method": "Plane-wave PAW DFT in our DFT code. rev-vdW-DF2 made the structures and vibrations, from starts that learned potentials proposed, and r²SCAN+rVV10, optB88-vdW and RPBE are single points on those structures. optB88-vdW is close kin to rev-vdW-DF2, so their agreement shows little. RPBE has no dispersion, so it binds large fragments too weakly, to the slab and to each other. A star marks what is adsorbed. Energies are electronic, with no zero-point energy unless they say so. PET-MAD ran with D3 dispersion. The slab is Al32Ni32, with its lowest 32 atoms held, in a cell of 0.94 nm² by 22.5 Å, with a dipole correction. Its k-mesh is 2×2 shifted for structures and 3×3 for energies, which are extrapolated from a Gaussian smearing of 0.2 eV. Each energy had a search for lower electronic states. rev-vdW-DF2's also tested for a magnet, and the other methods have spin only where it found one. In a bond or a structure the slab's atoms are marked (s) and the layer's (l), and z is from the slab's highest atom under the layer alone. Atoms count as bonded within 1.22 times the sum of their covalent radii plus 0.1 Å, and hollows of different stacking aren't told apart. Wavenumbers are with the slab held still, so by the reduced mass the stretch of a bond to one of its atoms is too low, by up to about half where that atom is much the lighter. The layer is held still too, so the stretch of a heavy atom's bond to one of its light atoms can be several times too low. The layer's copies are spectators, and whatever the equation names is added to them. Every structure has that same count, which stay whole on the slab but are arranged anew, and its energy is taken against the layer alone, as its own search arranged it, which needn't be the lowest way. What is added can squeeze the spectators into the rest of a small cell, which can cost more than on a wide face at this coverage. Only a metal atom that is added, bare or in a complex, may bond to spectators, and not if one of its ligands is their like. Any other bond to one counts as another species, and so as another step. Whether such a layer would form, or last at a process's temperature, isn't tested here.", "the_layer_alone_in_rev-vdW-DF2": {"copies_by_their_bonds": {"C to 1 Ni": 8}}, "known_errors": ["Against 9 binding energies of H, O and small molecules on Ru, Rh and Ir, derived from measurements, the mean absolute error was 0.33 eV (29% of the mean size) in rev-vdW-DF2, 0.49 (43%) in r²SCAN+rVV10, 0.33 (29%) in optB88-vdW and 0.29 (25%) in RPBE. In rev-vdW-DF2, all of them were too strong. RPBE's error is mostly that of NH₃ and two alkanes, which it binds too weakly or not at all. In rev-vdW-DF2, 7 differences between them of over 0.2 eV (0.61 on average) were 25% off, and 100% had the right sign. So rev-vdW-DF2 missed our pass mark (0.2 eV and 25%, with differences under 50% off and 85% right in sign). Trends between faces are barely tested. No measured case had a halogen, a precursor or a large ligand, or was on Mo or a compound.", "That check is of clean faces. Among spectators only two values were checked, water's binding among O on Ru and CO's barrier to burning among O on Rh (with 0.44 of a layer, against the measured 0.5), and the mean absolute error was 0.18 eV (20% of the mean size) in rev-vdW-DF2, 0.33 (37%) in r²SCAN+rVV10, 0.18 (21%) in optB88-vdW and 0.27 (30%) in RPBE. These are too few for a pass.", "A lower arrangement may exist. A fragment that is no step's reactant has seldom had such a start.", "Of 161 random states and tops on covered faces, a search twice as long from another seed found one lower by over 0.1 eV for 29 (18%), by 1.12 eV at most, and only a higher one for 25. It found one for 1 of the 2 that had none.", "In 14 random cases with no spin in the narrower cells, VASP's r²SCAN+rVV10 gave the saddles' heights over their two ends within 0.008 eV of this program's on average (1.0% of their mean size), and 0.04 eV at worst."], "search": "The learned potential PET-MAD relaxed 72 starts, and then 32 changes to the lowest. Some were set aside, as one of the slab's atoms left its site (1 start). Another learned potential relaxed the lowest again. DFT relaxed 2 of the proposed structures.", "reaction": "CH3(g) → CH3*", "its_energy_eV": {"covered": {"rev-vdW-DF2": -1.42, "r²SCAN+rVV10": -1.28, "optB88-vdW": -1.45, "RPBE": -0.61, "range": "0.84 eV, 71% of their mean size (0.17 eV without RPBE)", "signs": "agree"}, "clean": {"rev-vdW-DF2": -1.69, "r²SCAN+rVV10": -1.69, "optB88-vdW": -1.59, "RPBE": -1.12}}, "rise_from_the_clean_face_eV": {"rev-vdW-DF2": 0.27, "r²SCAN+rVV10": 0.41, "optB88-vdW": 0.13, "RPBE": 0.51, "range": "0.38 eV, 115% of their mean size (0.28 eV without RPBE)", "signs": "agree"}, "in_rev-vdW-DF2": {"bonded": "C to 1 Al", "bonded_on_the_clean_face": "C to 1 Al and 2 Ni", "bonds_to_the_slab_Å": {"C1–Al(s)": [2.03]}, "own_bonds_Å": {"C1–H2": 1.09, "C1–H3": 1.09, "C1–H4": 1.1}, "bader_charge_e": -0.64, "bader_charges_e": {"C1": -0.66, "H2": 0.01, "H3": 0.01, "H4": -0.01}, "work_function_eV": {"the_layer_alone": 5.56, "with_it": 5.57}, "to_the_nearest_spectators_Å": ["H3–C(l) 2.50", "H2–C(l) 2.50", "C1–C(l) 3.01"], "structure_Å": "C1 0.00 0.00 2.48; H2 -0.98 0.14 2.95; H3 0.46 -0.88 2.95; H4 0.62 0.87 2.75; Al(s) -0.12 -0.16 0.46; C(l) 1.13 -2.89 1.63; C(l) -3.11 0.10 1.63; C(l) -1.39 2.53 1.63"}, "run_times": ["a search for a fragment's layers with the learned potential PET-MAD (104 atoms): 2,151 s on 16 vCPUs (AMD EPYC).", "anneals by molecular dynamics, and relaxations with a learned potential, and not DFT (80 atoms): 96 s on one shared H100.", "relaxations with a learned potential, and not DFT, 2 runs (80 to 84 atoms): 1 s each on one shared H100.", "rev-vdW-DF2 relaxation of a slab in our DFT code, 7 runs (80 to 84 atoms): 47 to 186 s each on 16 vCPUs (AMD EPYC).", "rev-vdW-DF2 single point on a slab in our DFT code, with a search for lower electronic states, 3 runs (80 to 84 atoms): 16 to 148 s each on 16 vCPUs (AMD EPYC).", "a search for a fragment's poses with the learned potential PET-MAD (68 atoms): 103 s on 16 vCPUs (AMD EPYC).", "a search for a fragment's poses among spectators with the learned potential PET-MAD (84 atoms): 299 s on 16 vCPUs (AMD EPYC).", "r²SCAN+rVV10 single point on a slab in our DFT code, with a search for lower electronic states, 2 runs (80 to 84 atoms): 77 to 114 s each on 16 vCPUs (AMD EPYC).", "optB88-vdW single point on a slab in our DFT code, with a search for lower electronic states, 2 runs (80 to 84 atoms): 29 to 88 s each on 16 vCPUs (AMD EPYC, Intel Xeon).", "RPBE single point on a slab in our DFT code, with a search for lower electronic states, 2 runs (80 to 84 atoms): 20 to 89 s each on 16 vCPUs (AMD EPYC, Intel Xeon).", "rev-vdW-DF2 force constants of an adsorbate by finite differences in our DFT code (84 atoms): 770 s on 16 vCPUs (Intel Xeon)."]}